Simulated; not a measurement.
{"material": "amorphous SiO₂/largely crystalline HfO₂ with an oxide layer of 50% Ca and 50% Dy", "family": "dipole layers between amorphous silica and largely crystalline hafnia", "design": {"dopant": "Ca", "codopant": "Dy", "share": 50}, "added_cations_1e14_per_cm2": {"Ca": 3.63, "Dy": 3.63}, "method": "Learned potentials made this structure. NEP89 quenched the two films, and PET-MAD relaxed them, and then, with every mass set to 25 u, melted the middle of the stack at 5000 K, held it at 3200 K for 4.5 ps, cooled it to 1400 K in 9 ps and then to 100 K, and relaxed it. r²SCAN in our DFT code at 500 eV (PAW, Γ point, dipole correction) then relaxed it for up to 12 steps, towards 0.12 eV/Å. Atoms tagged 0 stayed where the potentials put them, and those tagged 2 moved as one body. The undoped stacks' and crystalline oxides' values were calculated beforehand in our DFT code, with the same PAW files. A threshold shift is the vacuum step of a blank, which is the same stack with a layer of HfO₂, less this stack's. The learned potential is poor for open 4f shells, so it melted Y in place of Dy, and only the DFT relaxation tells the two apart. There Dy is trivalent, with its 4f electrons held in the core, so their levels are left out of the gap.", "check_against_measurements": "This method missed its check: for six elements, differences between mean shifts were 0.32 V off, where 0.25 was allowed and predicting no change gives 0.44. That supports a large change's direction, and not its size. The other quantities are unchecked. No measured shift was compared for Ca. Measured with Dy alone, in other stacks: about −0.25 V from a 1 nm cap, of which an unknown share reached the interface (Van Elshocht et al., Journal of Vacuum Science and Technology B 27, 209, 2009).", "limits": "There is no silicon channel, gate metal or fixed charge, and the layer was put at the interface by hand. The potentials have no explicit long-range electrostatics. PET-MAD's energies favour large dipoles more than r²SCAN's do, so it probably exaggerates differences between layers. The slab's free faces can set its gap. The melt's height is fixed by an assumed volume for each oxide, which the added thickness mostly repeats.", "note": "This is one small glass. Its step scatters from glass to glass by 0.6 to 1.2 V, depending on the layer, so only the mean of many is a prediction. A state's shares are as our DFT code divides it among the atoms, and another division would give other shares.", "caution": "Some of these results are doubtful; see the notes after them.", "zero_of_the_shifts": "The blank only adds HfO₂ to HfO₂, which should shift nothing, yet its vacuum step lies 0.26 ± 0.05 V from that of the stack with no layer, for an unknown cause. So the zero of these shifts is unsure by about that much, and those from the blank were mostly more negative than the measured ones.", "threshold_shift_of_all_cells_V": {"mean": -0.68, "standard_error": 0.082, "cells": 128, "mean_from_the_stack_with_no_layer": -0.415}, "r2SCAN": {"vacuum_step_hafnia_less_silica_eV": -0.577, "slab_gap_eV": 4.168, "highest_filled_state_shares": {"O": 0.95, "Si": 0.0, "Hf": 0.05, "Dy": 0.0, "Ca": 0.0}, "lowest_empty_state_shares": {"O": 0.5, "Si": 0.02, "Hf": 0.45, "Dy": 0.02, "Ca": 0.01}, "threshold_shift_V": -1.284, "largest_force_left_eV_per_angstrom": 0.103, "dopants": {"Ca": {"effective_coordination_number": 4.83, "oxygen_bond_angstrom": 2.388, "share_of_its_oxygens_on_Si": 0.47, "share_of_its_oxygens_on_Hf": 0.63}, "Dy": {"effective_coordination_number": 5.29, "oxygen_bond_angstrom": 2.313, "share_of_its_oxygens_on_Si": 0.4, "share_of_its_oxygens_on_Hf": 0.65}}, "Si_O_Si_bridges": 41, "oxygens_on_one_Si": 14, "O_O_bonds": 0}, "structure_from_the_learned_potentials": {"cell_angstrom": [10.5, 10.5, 29.0], "elements": "O O O O Si O Si O O O O O Si O O Si Si Si O Si Si O O O Si O Si O O Si O O O Si O O O O O Si Si O O Si O O O O O Si Si O O O O O O Si Si O Si O O O Si Si O O Si O O Si O Hf Hf O O O O O O O O O O O O Hf O O Hf Hf O O O Hf Hf O O Hf O Hf Hf O Hf Hf Hf Hf O O Hf O Hf O O O O O O O O O O Hf O O O O Hf Hf Hf Hf O O O O Hf O Hf O O Hf O O O Dy O Dy O Dy O Ca O Dy O Ca Ca O Ca O O O", "tags": "010011110010000101000110111100010010000011101100100010111111000110101101212112222211122112221222111211121121112222121111211121222112122222212111111111111111111111", "positions_angstrom": [[7.958, 3.794, 7.779], [6.322, 8.572, 10.118], [5.118, 6.359, 5.479], [9.864, 5.05, 6.228], [2.878, 9.72, 9.697], [0.644, 2.969, 9.743], [4.561, 3.635, 10.569], [5.634, 10.382, 11.853], [9.252, 0.925, 7.931], [0.346, 1.408, 5.798], [4.43, 1.394, 13.464], [6.62, 9.999, 7.793], [1.799, 3.466, 8.742], [5.679, 4.941, 7.568], [5.818, 0.955, 5.62], [1.509, 8.117, 11.731], [1.825, 1.175, 6.475], [6.89, 9.641, 11.203], [1.164, 7.209, 6.686], [4.845, 2.131, 6.171], [5.746, 4.946, 5.935], [6.004, 3.84, 9.808], [5.951, 0.621, 15.477], [1.703, 10.051, 6.481], [0.853, 1.507, 10.484], [7.698, 8.97, 12.434], [8.828, 5.85, 12.136], [6.881, 2.148, 12.683], [5.318, 7.782, 7.809], [0.31, 5.913, 7.26], [3.46, 8.271, 6.134], [4.636, 2.083, 11.024], [8.858, 8.914, 8.96], [5.643, 9.071, 8.742], [2.849, 8.806, 11.015], [2.117, 8.838, 8.559], [7.311, 4.863, 5.47], [4.976, 3.59, 5.419], [1.847, 2.175, 7.763], [2.095, 8.552, 6.961], [9.593, 7.54, 9.619], [6.146, 7.328, 14.016], [7.704, 0.262, 10.31], [9.296, 1.217, 6.301], [0.397, 7.97, 10.472], [3.149, 3.787, 9.637], [4.357, 10.012, 9.06], [9.771, 6.56, 8.286], [8.705, 6.696, 10.728], [6.4, 3.652, 8.252], [5.002, 7.804, 6.209], [8.697, 2.614, 5.725], [8.81, 6.923, 13.48], [8.28, 0.032, 5.752], [10.162, 0.469, 10.235], [2.902, 9.396, 15.506], [7.585, 4.87, 12.459], [8.952, 0.013, 9.264], [4.889, 1.67, 14.994], [1.86, 6.643, 12.254], [6.719, 10.214, 6.156], [3.318, 1.574, 5.897], [5.481, 2.404, 7.681], [0.85, 2.121, 11.961], [7.572, 8.038, 13.784], [8.514, 4.124, 6.283], [2.202, 0.67, 10.082], [6.064, 8.851, 5.531], [5.525, 1.445, 12.224], [8.043, 8.842, 15.157], [1.253, 4.799, 7.993], [2.698, 0.161, 16.408], [6.175, 2.365, 21.757], [9.027, 9.19, 19.466], [7.64, 2.363, 23.15], [2.953, 7.912, 18.362], [10.007, 4.141, 19.956], [0.922, 5.866, 21.761], [0.922, 9.37, 21.757], [0.924, 2.369, 21.767], [8.898, 9.379, 21.56], [3.686, 7.619, 23.516], [1.058, 9.186, 12.855], [2.051, 2.422, 19.082], [0.506, 7.41, 16.165], [6.492, 4.111, 23.579], [3.649, 9.38, 21.561], [10.1, 2.153, 15.764], [4.766, 4.216, 19.934], [3.684, 4.117, 23.527], [5.062, 7.614, 22.051], [7.644, 5.862, 23.149], [7.57, 4.461, 18.64], [1.247, 7.618, 23.569], [8.9, 2.366, 21.568], [5.056, 0.616, 22.049], [4.217, 2.442, 19.182], [0.176, 9.345, 18.212], [7.938, 7.628, 18.889], [10.306, 0.619, 22.052], [4.991, 7.638, 19.976], [7.222, 10.155, 16.6], [0.952, 7.389, 18.039], [6.497, 7.614, 23.575], [3.937, 6.048, 19.302], [4.391, 9.308, 19.017], [7.644, 9.367, 23.146], [0.889, 0.812, 18.54], [10.04, 0.599, 19.982], [5.496, 9.206, 17.416], [2.394, 5.866, 23.146], [6.171, 9.365, 21.761], [2.393, 2.367, 23.155], [8.932, 4.118, 23.523], [2.03, 5.605, 18.786], [1.24, 0.616, 23.578], [2.28, 3.339, 13.919], [9.278, 3.62, 14.762], [1.114, 3.786, 16.439], [7.792, 10.492, 18.582], [8.931, 0.615, 23.524], [10.055, 5.694, 17.891], [3.44, 1.494, 15.783], [6.009, 4.306, 17.251], [6.489, 0.616, 23.575], [5.078, 6.021, 17.709], [3.682, 0.619, 23.523], [1.244, 4.12, 23.581], [10.309, 7.619, 22.047], [8.748, 5.883, 19.425], [3.019, 3.943, 15.628], [10.308, 4.115, 22.055], [10.292, 7.47, 19.912], [8.899, 5.868, 21.563], [8.936, 7.62, 23.517], [3.652, 5.864, 21.563], [2.393, 9.37, 23.145], [3.649, 2.371, 21.569], [5.056, 4.112, 22.054], [8.536, 1.069, 16.284], [6.173, 5.862, 21.764], [0.849, 4.024, 18.447], [6.995, 5.095, 15.743], [10.287, 1.122, 14.125], [3.836, 5.601, 15.033], [8.166, 2.244, 19.228], [10.1, 4.828, 12.185], [9.028, 2.823, 12.818], [5.15, 3.254, 15.213], [1.888, 4.538, 12.179], [6.085, 2.406, 18.246], [9.287, 5.709, 15.651], [10.099, 2.297, 17.983], [5.801, 5.088, 13.803], [4.307, 4.558, 11.862], [0.078, 9.206, 14.847], [2.002, 0.886, 13.363], [4.852, 0.602, 19.893], [4.408, 7.613, 15.916], [2.948, 0.132, 18.04], [3.896, 3.618, 17.509], [1.124, 0.68, 16.431]]}, "structure_after_r2SCAN": {"cell_angstrom": [10.5, 10.5, 29.0], "elements": "O O O O Si O Si O O O O O Si O O Si Si Si O Si Si O O O Si O Si O O Si O O O Si O O O O O Si Si O O Si O O O O O Si Si O O O O O O Si Si O Si O O O Si Si O O Si O O Si O Hf Hf O O O O O O O O O O O O Hf O O Hf Hf O O O Hf Hf O O Hf O Hf Hf O Hf Hf Hf Hf O O Hf O Hf O O O O O O O O O O Hf O O O O Hf Hf Hf Hf O O O O Hf O Hf O O Hf O O O Dy O Dy O Dy O Ca O Dy O Ca Ca O Ca O O O", "tags": "010011110010000101000110111100010010000011101100100010111111000110101101212112222211122112221222111211121121112222121111211121222112122222212111111111111111111111", "positions_angstrom": [[7.958, 3.794, 7.779], [6.331, 8.558, 10.102], [5.118, 6.359, 5.479], [9.864, 5.05, 6.228], [2.883, 9.698, 9.707], [0.687, 2.971, 9.783], [4.548, 3.6, 10.525], [5.598, 10.353, 11.819], [9.252, 0.925, 7.931], [0.346, 1.408, 5.798], [4.217, 1.315, 13.315], [6.62, 9.999, 7.793], [1.799, 3.466, 8.742], [5.679, 4.941, 7.568], [5.818, 0.955, 5.62], [1.49, 8.042, 11.679], [1.825, 1.175, 6.475], [6.871, 9.617, 11.207], [1.164, 7.209, 6.686], [4.845, 2.131, 6.171], [5.746, 4.946, 5.935], [6.008, 3.839, 9.806], [5.647, 0.341, 15.295], [1.703, 10.051, 6.481], [0.844, 1.474, 10.484], [7.622, 8.916, 12.448], [8.771, 5.794, 12.101], [6.685, 2.189, 12.683], [5.318, 7.782, 7.809], [0.31, 5.913, 7.26], [3.46, 8.271, 6.134], [4.602, 2.026, 10.886], [8.858, 8.914, 8.96], [5.643, 9.071, 8.742], [2.844, 8.757, 11.006], [2.117, 8.838, 8.559], [7.311, 4.863, 5.47], [4.976, 3.59, 5.419], [1.847, 2.175, 7.763], [2.095, 8.552, 6.961], [9.57, 7.529, 9.612], [6.086, 7.147, 13.956], [7.714, 0.25, 10.342], [9.296, 1.217, 6.301], [0.398, 7.944, 10.416], [3.169, 3.8, 9.575], [4.357, 10.012, 9.06], [9.771, 6.56, 8.286], [8.687, 6.682, 10.714], [6.4, 3.652, 8.252], [5.002, 7.804, 6.209], [8.697, 2.614, 5.725], [8.754, 6.864, 13.447], [8.28, 0.032, 5.752], [10.17, 0.44, 10.191], [2.645, 9.166, 15.389], [7.515, 4.832, 12.402], [8.937, 0.003, 9.258], [4.645, 1.475, 14.876], [1.82, 6.556, 12.169], [6.719, 10.214, 6.156], [3.318, 1.574, 5.897], [5.481, 2.404, 7.681], [0.736, 2.052, 11.962], [7.473, 7.931, 13.759], [8.514, 4.124, 6.283], [2.2, 0.646, 10.104], [6.064, 8.851, 5.531], [5.392, 1.411, 12.158], [7.91, 8.736, 15.14], [1.253, 4.799, 7.993], [2.458, -0.061, 16.285], [5.939, 2.084, 21.634], [8.82, 8.907, 19.339], [7.404, 2.082, 23.026], [2.758, 7.646, 18.212], [9.784, 3.855, 19.834], [0.686, 5.584, 21.637], [0.686, 9.089, 21.634], [0.689, 2.088, 21.644], [8.662, 9.098, 21.436], [3.45, 7.338, 23.393], [0.99, 9.089, 12.796], [1.836, 2.148, 18.976], [0.351, 7.112, 16.062], [6.256, 3.83, 23.456], [3.413, 9.099, 21.437], [9.831, 1.973, 15.681], [4.563, 3.944, 19.814], [3.448, 3.836, 23.403], [4.826, 7.333, 21.927], [7.408, 5.581, 23.025], [7.376, 4.162, 18.526], [1.011, 7.337, 23.446], [8.664, 2.085, 21.444], [4.82, 0.335, 21.926], [3.996, 2.169, 19.079], [-0.033, 9.067, 18.075], [7.725, 7.346, 18.792], [10.07, 0.337, 21.928], [4.769, 7.371, 19.848], [6.985, 10.043, 16.496], [0.762, 7.116, 17.938], [6.261, 7.332, 23.452], [3.743, 5.772, 19.181], [4.175, 9.044, 18.894], [7.408, 9.086, 23.023], [0.673, 0.555, 18.425], [9.834, 0.319, 19.86], [5.3, 9.009, 17.309], [2.158, 5.584, 23.023], [5.936, 9.084, 21.637], [2.157, 2.086, 23.031], [8.696, 3.836, 23.4], [1.828, 5.341, 18.691], [1.004, 0.334, 23.455], [2.147, 3.229, 13.837], [9.14, 3.489, 14.664], [0.912, 3.548, 16.341], [7.621, 10.239, 18.448], [8.695, 0.334, 23.401], [9.856, 5.429, 17.79], [3.176, 1.271, 15.622], [5.82, 4.029, 17.148], [6.253, 0.335, 23.452], [4.892, 5.745, 17.596], [3.446, 0.337, 23.399], [1.008, 3.838, 23.458], [10.073, 7.337, 21.924], [8.536, 5.604, 19.313], [2.83, 3.791, 15.563], [10.072, 3.834, 21.932], [10.081, 7.197, 19.793], [8.663, 5.587, 21.44], [8.7, 7.338, 23.393], [3.416, 5.582, 21.44], [2.157, 9.089, 23.021], [3.413, 2.089, 21.445], [4.82, 3.831, 21.931], [8.126, 1.119, 16.219], [5.937, 5.58, 21.641], [0.65, 3.761, 18.347], [6.838, 4.834, 15.671], [10.003, 0.982, 14.025], [3.696, 5.418, 14.95], [7.975, 1.976, 19.107], [10.026, 4.755, 12.142], [8.903, 2.731, 12.73], [4.951, 3.037, 15.171], [1.8, 4.435, 12.12], [5.856, 2.105, 18.125], [9.1, 5.524, 15.584], [9.904, 2.033, 17.879], [5.705, 4.891, 13.734], [4.252, 4.445, 11.855], [0.01, 8.907, 14.772], [1.793, 0.757, 13.362], [4.615, 0.321, 19.778], [4.238, 7.421, 15.82], [2.726, -0.119, 17.904], [3.675, 3.364, 17.42], [0.876, 0.442, 16.296]]}, "notes_on_the_results": {"known_limit": "Where our DFT code holds a lanthanide's 4f shell in the core, it uses pslibrary's PAW files with an added f projector. That projector was set by agreement with VASP, so a repeat in VASP isn't wholly independent. "}, "run_times": ["melt and quench of 2 cells with the learned potential PET-MAD, 64 runs (162 atoms): 2,986 to 5,353 s each on 4 vCPUs (AMD EPYC, Intel Xeon).", "r²SCAN relaxation in our DFT code, 128 runs (162 atoms): 137 to 1,012 s each on 16 vCPUs (AMD EPYC, Intel Xeon).", "HSE06 single point in our DFT code, 4 runs (162 atoms): 480 to 729 s each on 16 vCPUs (AMD EPYC)."]}